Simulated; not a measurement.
{"property": "core-level binding energies and their shifts (XPS)", "surface": "bare AlN(10-10)", "species": "AsH3 (arsine), after a reaction on the surface. It is split into AsH2 (bonded to the surface's Al) and H (bonded to the surface's N). Within the adsorbate 1 As–H bond opened.", "structure_from": "r²SCAN+rVV10 in our DFT code relaxed it, after a search with a learned potential. That search was for the whole adsorbate and met this product on the way, so other products may lie lower, and the barrier to it wasn't calculated. In that functional it lies at -2.13 eV from the clean slab and the free adsorbate.", "series": ["Core levels of the products of the adsorption of the hydrides of Ge, As, Se and Br on bare AlN(10-10), changing the element", "Core levels of the products of the adsorption of the hydrides of group 15 on bare AlN(10-10), changing the element", "Core levels of the products of the adsorption of AsH3 on the bare nonpolar faces of hexagonal semiconductors, changing the compound"], "slab": "The slab was cut from the bulk crystal, with 4 bilayers and a bare, relaxed back. The lowest 2 are held. Here its cell has 48 Al, 48 N, As and 3 H in all, on 0.93 nm², which makes 1.08 of the added species per nm².", "definition": "A binding energy is the energy that takes one electron out of that atom's core shell, with the other electrons relaxed and the nuclei held, as in the main line of an X-ray photoelectron spectrum (XPS). It counts from the clean face's vacuum level, with the substrate's own lines held where they are on the clean face, as spectra are aligned in practice. A measured spectrum counts from the sample's Fermi level, and so lies several eV lower, so it's the distances between the lines here, the substrate's included, that compare with one. A shift is this line less the other, so that a positive one is a higher binding energy. Its initial-state part is the change in the depth of the shell's Kohn–Sham level without a hole, and its final-state part is the rest, which is negative where the hole is better screened. Satellites, multiplets and vibrations are left out.", "method": "Plane-wave PAW DFT in VASP 6.6.1, in r²SCAN, HSE06 and PBEsol, all on that one structure, with a cutoff of 450 eV, real-space projectors, Gaussian smearing of 0.05 eV, the Γ point, and the Coulomb kernel cut off across the vacuum. The PAW files are Al_GW, N_GW, As_GW and H. Each energy is the difference of two self-consistent total energies, with and without the hole (ΔSCF). The hole is spherical and has no spin, and the rest of the core is frozen. The runs have no spin. The electron leaves the slab. Our own classical correction turns the thin slab, with a hole in every cell, into a thick solid with one hole. It treats the hole as a charge in a layered dielectric (after Komsa and Pasquarello, Phys. Rev. Lett. 110, 095505, 2013), whose permittivity is the slab's own answer to a field in r²SCAN. With a hole the bands' fillings are held, with few or no empty bands, so VASP's warnings of too few bands and of their order are expected. The energy is minimised until a step gains under 3 meV, or for at most 16 steps (twice, if those still gain over 30), in PBEsol from the ground state's orbitals, and then in each other functional from the last one's. That aims at the state which grows out of the ground state, though where the hole pulls an empty level down, electrons can drift into it. Charges are Bader's, from critic2, and count the hole's own. They're only a rough guide to a shift, since a hole makes its atom's basin swell, and the border between two atoms of one element moves easily. So a species' gain of Bader electrons overstates what the hole draws from the slab, most of all where its atom is bonded to the surface. A bond here is a distance within about 0.4 Å of the sum of two covalent radii.", "scale": "The calculation gives only differences, so each functional is made to match one measured line of each element, which no shift depends on: As 3d5/2 at 41.7 eV from the Fermi level in arsenic (as given by the X-Ray Data Booklet), with HSE06 made to match r²SCAN on AsH3 gas instead; Al 2p3/2 at 72.7 eV from the Fermi level in aluminium (as given by Preobrajenski et al., 2021), with HSE06 made to match r²SCAN on AlCl3 gas instead; N 1s at 405.52 eV in NH3 gas (as given by Jana and Herbert, 2023). ", "known_errors": "Our lab check was on OH, water and small molecules on oxides, half of them on TiO₂. r²SCAN missed 14 measured shifts between two lines of one element in one sample by 0.30 eV on average, or 11% of their mean size (HSE06 by 0.31 eV and PBEsol by 0.29 eV), and by 1.1 at most, and had the right sign in 14 of the 14 of 0.2 eV or more. It missed 4 distances between lines of unlike elements by 0.34 eV on average, or 0.16% (HSE06 by 0.26 eV and PBEsol by 0.53 eV), and by 0.5 at most. That met our own marks. It had no case like this one, with such a species on this sort of substrate, so these values' errors may be larger. The scale of As and Al is set in a metallic crystal, and carries over to other materials less well. On such scales r²SCAN's binding energies of gases were off from measurements by -0.1 to +0.1 eV for Sn, -1.2 to -0.3 eV for Ti, -1.1 to -0.3 eV for Cr, +0.3 to +0.4 eV for Fe and +0.2 to +0.9 eV for Co (at most 0.3%), and no other element was tested. A distance between such a line and another element's has that error too, and shifts between like compounds should be surer. On the molecules by which we chose the PAW files, r²SCAN's shifts differed on average from those of all-electron PySCF, whose whole core relaxes, by 0.07 eV for As (3%; 3 molecules; 0.03 eV in the final-state part alone), 0.15 eV for Al (6%; 6 molecules; 0.09 eV in the final-state part alone) and 0.04 eV for N (1%; 8 molecules; 0.02 eV in the final-state part alone). In tests on a few insulators and semiconductors, a line moved by 0.03 eV on average and 0.16 at most with the holes twice as far apart, at the same coverage (21 holes, in PBEsol); by 0.03 eV on average and 0.10 at most with a thicker slab (9 holes, in PBEsol); by 0.01 eV on average and 0.08 at most with a finer k-mesh (15 holes, in PBEsol); by 0.03 eV on average and 0.13 at most with a cutoff of 600 eV and exact projectors (9 holes, in r²SCAN). Between our thin slabs of one compound, the distance of the substrate's own lines from each other varies by up to about 0.4 eV (0.7 in SrTiO₃). No shift of a surface species from a free molecule was checked against measurements, and such a one also has the error of the face's vacuum level. The lines are for this coverage, and include the field of the species in the other cells. In three PBEsol tests outside metals, a quarter of the coverage moved a line by 0.14 to 0.37 eV, or 14 to 27% of the species' change to the vacuum level. A line also depends on its structure: bonds 0.02 Å shorter moved one molecule's Hf 4f by 0.22 eV.", "substrate": {"about": "Its own lines are of a hole on one atom near the clean slab's middle, which is only 4 Å under its outermost atoms, moved by their initial-state shifts to the mean of that element's atoms there.", "binding_energy_eV": {"Al 2p3/2": {"r²SCAN": 77.53, "HSE06": 77.4, "PBEsol": 77.48}, "N 1s": {"r²SCAN": 401.11, "HSE06": 401.12, "PBEsol": 401.35}}, "electronic_permittivity_in_the_slab's_middle_in_r²SCAN": 4.4, "change_of_the_vacuum_level_from_the_clean_face's_in_r²SCAN_eV": -0.14}, "lines": [{"line": "As 3d5/2", "atom": "As1", "which_is": "As in AsH2, bonded to 2 H, and to 2 Al of the surface", "atoms_like_it_with_itself": 1, "bond_lengths_ang": {"H": [1.5, 1.5], "surface Al": [2.57, 2.59]}, "height_over_the_clean_face's_outermost_heavy_atom_ang": 2.1, "binding_energy_eV": {"r²SCAN": 46.57, "HSE06": 46.6, "PBEsol": 46.59}, "shifts": [{"from": "free AsH3's As bonded to 3 H", "eV": {"r²SCAN": -2.38, "HSE06": -2.35, "PBEsol": -2.31}, "initial-state_part_in_r²SCAN_eV": -0.13, "final-state_part_in_r²SCAN_eV": -2.25}], "in_r²SCAN": {"bader_charge_without_and_with_the_hole_e": [-0.3, -0.21], "species'_gain_of_bader_electrons_with_the_hole": 0.29, "correction_for_the_hole's_images_already_included_eV": 3.64}}, {"line": "Al 2p3/2", "atom": "Al2", "which_is": "surface Al bonded to 3 N, and to As of the species", "atoms_like_it_with_itself": 2, "bond_lengths_ang": {"N": [1.8, 1.9, 1.91], "species As": [2.59]}, "height_over_the_clean_face's_outermost_heavy_atom_ang": 0.0, "binding_energy_eV": {"r²SCAN": 77.75, "HSE06": 77.66, "PBEsol": 77.7}, "shifts": [{"from": "the substrate's own line", "eV": {"r²SCAN": 0.21, "HSE06": 0.26, "PBEsol": 0.22}, "initial-state_part_in_r²SCAN_eV": 0.28, "final-state_part_in_r²SCAN_eV": -0.07}], "in_r²SCAN": {"bader_charge_without_and_with_the_hole_e": [2.34, 2.33], "correction_for_the_hole's_images_already_included_eV": 3.37}}, {"line": "N 1s", "atom": "N3", "which_is": "surface N bonded to H and 3 Al", "atoms_like_it_with_itself": 1, "bond_lengths_ang": {"H": [1.02], "Al": [1.85, 1.93, 1.95]}, "height_over_the_clean_face's_outermost_heavy_atom_ang": 0.0, "binding_energy_eV": {"r²SCAN": 402.81, "HSE06": 402.82, "PBEsol": 402.91}, "shifts": [{"from": "the substrate's own line", "eV": {"r²SCAN": 1.7, "HSE06": 1.7, "PBEsol": 1.55}, "initial-state_part_in_r²SCAN_eV": 1.12, "final-state_part_in_r²SCAN_eV": 0.58}], "in_r²SCAN": {"bader_charge_without_and_with_the_hole_e": [-2.04, -1.62], "correction_for_the_hole's_images_already_included_eV": 3.3}}], "agreement_of_the_functionals": {"shifts_whose_sign_they_agree_on": 3, "shifts_whose_sign_they_disagree_on": 0, "their_mean_span": "0.09 eV, or 6% of the shifts' mean size"}, "clean_face's_top_atoms'_binding_energies_in_r²SCAN_eV": ["N bonded to 3 Al, 0.0 Å deep: 400.17", "Al bonded to 3 N, 0.2 Å deep: 78.31", "Al bonded to 4 N, 0.8 Å deep: 77.14", "N bonded to 4 Al, 0.8 Å deep: 401.69"], "structure": {"about": "In Å, with z along the outward normal. The atoms with lines are numbered, and the rest of the species and the slab's nearest atoms follow.", "cell_ang": [[10.556, 0.0, 0.0], [-4.685, 8.773, 0.0], [0.0, 0.0, 23.0]], "atoms": ["As1 0.00 0.00 0.00", "Al2 1.09 1.16 -2.04", "N3 5.83 5.63 -2.05", "H 0.66 -1.21 0.61", "H -0.47 0.67 1.26", "H 5.71 5.92 -1.08", "N 0.30 2.78 -2.10", "Al 6.69 4.01 -2.31", "N 0.10 -0.16 -2.98", "N 2.81 1.28 -2.86", "Al 4.09 5.48 -2.87", "Al 6.92 6.99 -2.91", "Al -1.54 -0.20 -2.05", "Al -1.31 2.54 -2.88", "Al 1.41 3.99 -2.83", "N 8.35 4.23 -2.96", "N 5.57 2.75 -2.93", "N 4.43 4.99 -4.69", "Al -0.18 0.39 -4.74", "N 7.14 6.42 -4.72", "N 3.29 7.18 -2.85", "N 8.53 7.11 -2.07", "Al 2.53 1.83 -4.71", "N 3.06 4.22 -2.06", "Al 9.61 8.40 -2.81", "Al 3.85 2.66 -2.27", "N -2.45 1.36 -2.11", "Al 9.38 5.59 -2.29", "N -1.06 2.06 -4.74"]}, "run_times": ["the ground state of a slab in VASP, in PBEsol and then r²SCAN and then HSE06, with its answer to a field (100 atoms): 664 s on 16 vCPUs (AMD EPYC).", "a core hole of a slab in VASP, in PBEsol and then r²SCAN and then HSE06, 3 runs (100 atoms): 304 to 471 s each on 16 vCPUs (AMD EPYC)."]}